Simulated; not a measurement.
{"formula": "Ba3Y2O5F2", "space_group": "I4/mmm", "property": "infrared spectrum", "method": {"name": "r²SCAN, from the harmonic vibrations at Γ and the Born charges", "program": "dft", "known_error": "In our tests of r²SCAN on 200 measured infrared and Raman lines of 41 crystals, half of the frequencies were within 1.6% and nine in ten within 7%, soft ones worst, but no intensity was compared with a measurement."}, "notes": ["By symmetry, the optical modes are 4A1g + B1g + 5Eg, seen in Raman spectra alone; 5A2u + 6Eu, seen in infrared spectra alone; and B2u, seen in neither.", "Only a few kinds of bond are examined in naming a mode's motion, so it may also stretch others.", "The lines are at their harmonic, transverse frequencies, and a negative one is imaginary. Stability away from Γ wasn't calculated. Intensities are areas, averaged over directions and for a mole of the formula as it's written. A relative one has the largest as 100, and is null where symmetry forbids the line. Brackets give the direction of the field that is absorbed. Only the main shares of the kinetic energy are given.", "The remaining notes are on the crystal's structure and ground state.", "The gap in r²SCAN is typically 20 to 30% too narrow, by our tests."], "caution": "Some of these results are doubtful; see the notes after them.", "structure": {"cell": {"a": 4.399, "c": 22.491}, "sites": [["Ba", "2a", 0, 0, 0], ["Ba", "4e", 0, 0, 0.1765], ["Y", "4e", 0, 0, 0.4043], ["O", "2b", 0, 0, 0.5], ["O", "8g", 0, 0.5, 0.1075], ["F", "4e", 0, 0, 0.2947]], "relaxed_in": "r²SCAN", "starting_structure": "a calculated one, made by putting other elements into a structure from the Materials Project or the Crystallography Open Database and relaxing it with the learned potential PET-OMat"}, "values": {"infrared_active_lines": 11, "strongest_line_cm-1": null, "as_calculated_for_the_unstable_structure": {"strongest_line_cm-1": 238, "its_intensity_km_per_mol": 2362, "total_intensity_km_per_mol": 7778, "highest_polar_longitudinal_frequency_cm-1": 694, "lines": [{"frequency_cm-1": -51, "symmetry": "Eu (⊥ c)", "relative_intensity": 22, "raman_active": false, "kinetic_energy": "Ba 74%, O 22%"}, {"frequency_cm-1": 45, "symmetry": "Eg", "relative_intensity": null, "raman_active": true, "kinetic_energy": "Ba 74%, Y 16%"}, {"frequency_cm-1": 69, "symmetry": "Eu (⊥ c)", "relative_intensity": 21, "raman_active": false, "kinetic_energy": "F 64%, Ba 29%"}, {"frequency_cm-1": 78, "symmetry": "A2u (∥ c)", "relative_intensity": 9, "raman_active": false, "kinetic_energy": "Ba 78%"}, {"frequency_cm-1": 92, "symmetry": "Eg", "relative_intensity": null, "raman_active": true, "kinetic_energy": "F 72%, Y 16%"}, {"frequency_cm-1": 120, "symmetry": "A1g", "relative_intensity": null, "raman_active": true, "kinetic_energy": "Ba 82%"}, {"frequency_cm-1": 127, "symmetry": "Eu (⊥ c)", "relative_intensity": 2, "raman_active": false, "kinetic_energy": "O 38%, F 28%, Ba 23%"}, {"frequency_cm-1": 147, "symmetry": "A2u (∥ c)", "relative_intensity": 1, "raman_active": false, "kinetic_energy": "Ba 50%, Y 43%"}, {"frequency_cm-1": 161, "symmetry": "Eg", "relative_intensity": null, "raman_active": true, "kinetic_energy": "Y 37%, F 27%, Ba 22%"}, {"frequency_cm-1": 168, "symmetry": "Eu (⊥ c)", "relative_intensity": 3, "raman_active": false, "kinetic_energy": "O 63%, Y 23%"}, {"frequency_cm-1": 180, "symmetry": "B2u", "relative_intensity": null, "raman_active": false, "kinetic_energy": "O 100%"}, {"frequency_cm-1": 191, "symmetry": "B1g", "relative_intensity": null, "raman_active": true, "kinetic_energy": "O 100%"}, {"frequency_cm-1": 204, "symmetry": "A1g", "relative_intensity": null, "raman_active": true, "kinetic_energy": "Y 73%"}, {"frequency_cm-1": 235, "symmetry": "Eg", "relative_intensity": null, "raman_active": true, "kinetic_energy": "O 75%, Y 25%"}, {"frequency_cm-1": 238, "symmetry": "Eu (⊥ c)", "relative_intensity": 100, "raman_active": false, "kinetic_energy": "O 67%, Y 30%"}, {"frequency_cm-1": 247, "symmetry": "A2u (∥ c)", "relative_intensity": 55, "raman_active": false, "kinetic_energy": "F 45%, O 25%, Y 18%"}, {"frequency_cm-1": 283, "symmetry": "A1g", "relative_intensity": null, "raman_active": true, "kinetic_energy": "F 98%"}, {"frequency_cm-1": 344, "symmetry": "A2u (∥ c)", "relative_intensity": 0, "raman_active": false, "kinetic_energy": "O 55%, F 41%"}, {"frequency_cm-1": 402, "symmetry": "A1g", "relative_intensity": null, "raman_active": true, "kinetic_energy": "O 75%, Y 20%"}, {"frequency_cm-1": 494, "symmetry": "Eg", "relative_intensity": null, "raman_active": true, "kinetic_energy": "O 93%", "motion": "stretches Y–O"}, {"frequency_cm-1": 494, "symmetry": "Eu (⊥ c)", "relative_intensity": 96, "raman_active": false, "kinetic_energy": "O 93%", "motion": "stretches Y–O"}, {"frequency_cm-1": 661, "symmetry": "A2u (∥ c)", "relative_intensity": 20, "raman_active": false, "kinetic_energy": "O 93%", "motion": "stretches Y–O"}]}}, "ground_state": {"method": "r²SCAN", "program": "dft", "energy_above_hull_meV_per_atom": 21, "magnetic_order": "none"}, "notes_on_the_results": {"notes": ["The second strongest line, at 494 cm⁻¹, is 96% as strong as the strongest, so a small error could make them change places. No line or strength counts as a value, since the structure is unstable.", "The Born charges, as means over directions and each element's atoms, are 2.62 for Ba, 3.58 for Y, −2.42 for O and −1.46 for F. A line's dipole needn't follow from the mean Born charges, since their principal values run from −3.34 to −1.66 for O and from −2.13 to −1.13 for F.", "An imaginary frequency means that in r²SCAN the crystal would distort along that vibration. Moving the atoms along the vibration at 51i cm⁻¹ would lower the space group to Imm2 or Fmm2, or further, depending on how its components are combined."]}, "run_times": {"this_property": ["r²SCAN DFPT Γ-point phonons, permittivity and Born charges with their ground state (12 atoms, 49 k-points, further k-points of its own for the field's response): 24 s on 16 vCPUs (Intel Xeon)."]}}